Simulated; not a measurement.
{"formula": "CaNi7O12", "space_group": "Im-3", "property": "pair of antisites", "of": {"defect": "Ca and Ni on each other's sites", "charge": 0}, "method": {"name": "r²SCAN+U (U = 2.4 eV on Ni) supercell, relaxed in a fixed cell", "program": "dft", "known_error": "It wasn't checked against measurement; in our tests larger cells changed it by up to 0.52 eV, and may change it by more where the two atoms aren't neighbours or leave their sites."}, "notes": ["Two nearby atoms of unlike elements, from among Ca and Ni, were exchanged in a ferromagnetic supercell of 80 atoms that repeats every 10.1 Å, and all atoms were relaxed in the fixed cell.", "An element's sites are numbered in the order in which the structure lists them.", "The remaining notes are on the crystal's structure and ground state.", "r²SCAN+U can choose the wrong magnetic order, or give one to a crystal that really has none."], "caution": "Some of these results are doubtful; see the notes after them.", "structure": {"cell": {"a": 7.161}, "sites": [["Ca", "2a", 0, 0, 0], ["Ni", "6b", 0, 0.5, 0.5], ["Ni", "8c", 0.25, 0.25, 0.25], ["O", "24g", 0, 0.1789, 0.3116]], "relaxed_in": "r²SCAN+U (U = 2.4 eV on Ni)", "starting_structure": "a calculated one from the Open Quantum Materials Database"}, "values": {"energy_to_exchange_two_nearby_atoms_eV": 2.84}, "ground_state": {"method": "r²SCAN+U", "program": "dft", "energy_above_hull_meV_per_atom": 72, "magnetic_order": "ferromagnetic"}, "notes_on_the_results": {"notes": ["The cheapest pair is Ca–Ni1 (3.58 Å), whose exchange takes 2.84 eV.", "The mean distance to the atoms that were nearest to each site goes from 2.57 to 2.55 Å with Ni on Ca's site (12 O, which end at 2.10 to 3.04 Å) and from 1.86 to 2.21 Å with Ca on Ni1's site (4 O). Those atoms are each site's nearest before the swap, and needn't be so afterwards. The distances that shorten by 0.4 Å or more, to under 3.6 Å, are 4 Ni–O from 2.57 to 2.10 Å, 1 Ni–Ni from 3.58 to 3.11 Å, 2 O–O from 4.46 to 3.45 Å and 4 O–O from 4.35 to 3.46 Å. In all, 2 O move by 0.8 Å.", "The exchanged atoms' moments: Ni −1.7 μB, against +1.1 on its own site. Each is counted in a sphere whose size follows the atom's shortest bond, so part of a change can come from that. It changes the crystal's net moment by −4.00 μB.", "With a U, electrons can settle in several states. Those beside the swap weren't fully searched, and no start moved an electron between atoms, so a lower state may have been missed.", "A learned potential (PET-OMat) finds the crystal itself ready to distort, which may be its own error, so DFT started from the undistorted crystal. Other minima weren't looked for, and one may be lower. Also relaxed: Ca–Ni2 (3.10 Å), 0.17 eV higher.", "The remaining notes are on the crystal's structure and ground state.", "The Ni ions lie on a symmetry axis and, by a rough count from the net moment, may have their d level partly filled, and no run started from a Jahn–Teller distortion that alternates from ion to ion. So r²SCAN+U could have missed a gap that needs such a distortion, or an order of the orbitals or charges.", "The crystal comes out as a metal with its U, which suits insulators: a U favours moments, and an order of charges or orbitals that would open a gap can be missed."]}, "run_times": {"this_property": ["The learned potential PET-OMat, relaxations of a supercell with an antisite pair (80 atoms, 2 defect positions): 40 s on 16 vCPUs (AMD EPYC).", "r²SCAN+U relaxation in a fixed cell, 4 runs (80 atoms, 3×3×3 k-mesh, spin-polarised): from 2.4 min (7 steps) to 4.6 min (15 steps) on 16 vCPUs (AMD EPYC), summing to 12 min.", "r²SCAN+U single point, 5 runs (spin-polarised): from 16 s (20 atoms, 864 k-points) to 7.4 min (80 atoms, 6×6×6 k-mesh) on 16 vCPUs (AMD EPYC), summing to 17 min.", "r²SCAN+U single point (20 atoms, 108 k-points, spin-polarised): 15 s on 4 vCPUs (AMD EPYC).", "Together these used 8.1 vCPU-hours.", "Its runs, timed or not, include those on the perfect crystal."]}}